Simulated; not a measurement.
{"formula": "LaY5Sb6", "space_group": "C2/m", "property": "surface energy and work function", "of": {"face": "(1 3 1)", "termination": "LaY5Sb6, with LaY5Sb6 at 3.12 Å beneath it as cut"}, "method": {"name": "r²SCAN+rVV10 on a slab", "program": "dft", "known_error": "In our r²SCAN tests, work functions were 0.2 eV too low on average and up to 0.7 (37 faces of 16 crystals), and five elements' mean surface energies within 21% of measurement; compounds' are untested."}, "notes": ["The surface stress is rough: in our test on one face of a metal, it went from 0.8 to 1.9 N/m with the mesh and the thickness.", "The cut breaks 8.5 Y–Sb (3.08 to 3.12 Å) and 1.7 La–Sb (3.19 Å) bonds per nm², for the two new faces together.", "The slab is bare and stoichiometric. A learned potential (PET-OMat) chose its cut and starting positions, from which r²SCAN+rVV10 relaxed it. A reconstruction may have been missed, and no other thickness was tried.", "The values leave out spin–orbit coupling."], "structure": {"cell": {"a": 7.647, "b": 13.242, "c": 7.649, "beta": 109.48}, "sites": [["La", "2a", 0, 0, 0], ["Y", "2d", 0, 0.5, 0.5], ["Y", "4g", 0, 0.3326, 0], ["Y", "4h", 0, 0.164, 0.5], ["Sb", "4i", 0.2566, 0, 0.7472], ["Sb", "8j", 0.2444, 0.3297, 0.7447]], "relaxed_in": "r²SCAN+rVV10", "starting_structure": "a calculated one from the Alexandria database", "slab": {"atoms": 48, "thickness_A": 12.5, "surface_cell": {"a": 9.87, "b": 12.49, "gamma": 108.4}}}, "values": {"surface_energy_J_per_m2": 0.72, "work_function_eV": 4.06, "tensile_surface_stress_averaged_over_directions_N_per_m": 1.1, "outer_atoms_move_out_from_slab_middle_A": {"Sb": 0.1, "Y": -0.15, "La": 0.01}}, "ground_state": {"method": "r²SCAN+rVV10", "program": "dft", "energy_above_hull_meV_per_atom": 8, "magnetic_order": "none"}, "run_times": {"this_property": ["The learned potential PET-OMat, first guess at the structure, which DFT may not use (12 atoms): 6 s on 4 vCPUs (Intel Xeon).", "The learned potential PET-OMat, screening and relaxations of candidate slabs, 3 runs (at most 112 atoms): from 22 s (1 face) to 2.2 min (17 faces) on 16 vCPUs, summing to 3.2 min.", "r²SCAN+rVV10 relaxation in a fixed cell, 4 runs (cell with vacuum, 4 steps): from 20 s (24 atoms, 25 k-points) to 63 s (48 atoms, 15 k-points) on 16 vCPUs, summing to 3.0 min.", "r²SCAN+rVV10 single point, 7 runs: from 30 s (12 atoms, 630 k-points) to 2.0 min (48 atoms, 30 k-points, cell with vacuum) on 16 vCPUs, summing to 11 min.", "Together these used 4.6 vCPU-hours.", "These runs were for 4 cuts of its faces together."]}}